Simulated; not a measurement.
{"formula": "La2Bi4O9", "space_group": "C2", "property": "Pockels effect", "method": {"name": "r²SCAN perturbation theory for χ⁽²⁾, the Raman tensors, the Born charges and the vibrations at Γ, in a clamped cell at 0 K and at low optical frequency", "program": "The DFT code, with our own scripts for combining those by Veithen, Gonze and Ghosez's formula", "known_error": "In our tests on ten bulk crystals with gaps over 1.5 eV in r²SCAN, a main entry was typically 16% from the measured one and 0.6 to 1.3 times it, but three or four times off against films of AlN and GaN, and other entries were rougher."}, "notes": ["r is in Voigt's notation, with x along a, y along b and z normal to both. Symmetry gives the entries that aren't listed, and all change sign in the inverted crystal.", "Each largest value is over all polarisations of the light and directions of the field. The field's sense, which isn't given, is the one that makes r positive, and its parts' signs follow that.", "A field E changes the refractive index n by −n³rE/2.", "The electrons' and the ions' parts are given for the six largest entries only.", "Where a cation has a lone pair, as Pb, Bi and Sn can, r²SCAN can greatly overstate the polar distortion, as it did in PbTiO₃ and Sn₂P₂S₆.", "The tests that give the known error had no compound of Bi.", "The values leave out spin–orbit coupling.", "The remaining notes are on the crystal's structure and ground state.", "The gap in r²SCAN is typically 20 to 30% too narrow, by our tests."], "structure": {"cell": {"a": 18.259, "b": 4.041, "c": 6.92, "beta": 97.52}, "sites": [["La", "4c", 0.2437, 0, 0.751], ["Bi", "4c", 0.0774, 0.5328, 0.8745], ["Bi", "4c", 0.0857, 0.997, 0.347], ["O", "2a", 0, 0.9271, 0], ["O", "4c", 0.1024, 0.9452, 0.6813], ["O", "4c", 0.1066, 0.5106, 0.2102], ["O", "4c", 0.1959, 0.4992, 0.9106], ["O", "4c", 0.2016, 0.0071, 0.3874]], "relaxed_in": "r²SCAN", "starting_structure": "a calculated one from the Alexandria database"}, "values": {"largest_r_pm_per_V": 8.14, "largest_n3r_pm_per_V": 107, "largest_n3r_over_the_permittivity_along_the_field_pm_per_V": 3.46, "of_the_largest_r": {"light_polarised": "at θ = 50° from z and φ = 110° from x", "field": "at θ = 27° from z and φ = 113° from x", "electrons_part_pm_per_V": 0.87, "ions_part_pm_per_V": 7.27, "clamped_permittivity_along_the_field": 46.7, "vibrations_that_give_most": [{"frequency_cm-1": 147, "part_pm_per_V": 2.01, "kinetic_energy": "71% on O and 21% on Bi"}, {"frequency_cm-1": 84, "part_pm_per_V": 1.57, "kinetic_energy": "65% on Bi, 24% on La and 12% on O"}, {"frequency_cm-1": 64, "part_pm_per_V": 1.37, "kinetic_energy": "82% on Bi and 12% on O"}]}, "of_the_largest_n3r_over_the_permittivity": {"light_polarised": "at θ = 54° from z and φ = 109° from x", "field": "at θ = 70° from z and φ = 102° from x", "refractive_index": 2.358, "r_pm_per_V": 5.95, "electrons_part_pm_per_V": 1.27, "ions_part_pm_per_V": 4.67, "clamped_permittivity_along_the_field": 22.5, "vibrations_that_give_most": [{"frequency_cm-1": 252, "part_pm_per_V": 1.12, "kinetic_energy": "97% on O"}, {"frequency_cm-1": 147, "part_pm_per_V": 0.88, "kinetic_energy": "71% on O and 21% on Bi"}]}, "r_pm_per_V": {"r43": 6.83, "r22": 4.18, "r63": -2.45, "r32": 2.25, "r61": 1.64, "r12": 1.4, "r41": -0.91, "r52": -0.68}, "electrons_parts_pm_per_V": {"r43": 0.37, "r22": 1.68, "r63": -0.17, "r32": 0.35, "r61": 0.3, "r12": 0.31}, "ions_parts_pm_per_V": {"r43": 6.46, "r22": 2.5, "r63": -2.28, "r32": 1.89, "r61": 1.34, "r12": 1.09}, "refractive_indices_for_light_polarised": {"at θ = 84° from z and φ = 0° from x": 2.302, "along b": 2.341, "at θ = 6° from z and φ = 180° from x": 2.392}}, "ground_state": {"method": "r²SCAN", "program": "dft", "energy_above_hull_meV_per_atom": 58, "magnetic_order": "none"}, "notes_on_the_results": {"notes": ["The electrons' response keeps r²SCAN's own gap, which is about 2.0 eV on its k-mesh, though a mesh can miss the band edges. The cell is clamped, as above its acoustic resonances, so the part that a piezoelectric strain adds is left out.", "The product n³r is largest for about the same light and field as r."]}, "run_times": {"this_property": ["r²SCAN DFPT Raman tensors and χ⁽²⁾ with their ground state (15 atoms, 48 k-points, 243-point k-mesh for the density and further k-points of its own for the field's response): 1.7 min on 16 vCPUs (AMD EPYC).", "r²SCAN DFPT Γ-point phonons, permittivity and Born charges with their ground state (15 atoms, 80 k-points, further k-points of its own for the field's response): 3.6 min on 4 vCPUs (AMD EPYC 9R45).", "Together these used 42 vCPU-minutes."]}}